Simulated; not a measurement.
{"formula": "LaCuAl3", "space_group": "I4mm", "property": "Raman spectrum", "method": {"name": "harmonic modes at Γ, from force constants by perturbation theory in r²SCAN", "program": "The DFT code, with our own scripts for the modes and their symmetries", "known_error": "In our tests on 8 metals, half of 23 measured Raman lines were met within 2.1%, but three were 13 to 15% off."}, "notes": ["The lines' areas aren't calculated.", "The k-points can move a metal's low modes far: in our tests a denser mesh raised one by half in one metal, and made a large imaginary one real in another."], "caution": "Some of these results are doubtful; see the notes after them.", "structure": {"cell": {"a": 4.286, "c": 10.669}, "sites": [["La", "2a", 0, 0, 0], ["Cu", "2a", 0, 0, 0.3655], ["Al", "2a", 0, 0, 0.5937], ["Al", "4b", 0, 0.5, 0.25]], "relaxed_in": "r²SCAN", "starting_structure": "a calculated one from the Materials Project"}, "values": {"lines_allowed_by_symmetry": 8, "strongest_line_cm-1": null, "strongest_line_percent_of_area": null, "strongest_line_efficiency_1e-9_per_cm_per_sr": null, "total_efficiency_1e-9_per_cm_per_sr": null, "lines": [{"frequency_cm-1": 110, "symmetry": "E", "kinetic_energy_and_motion": "Cu 54%, La 27%, Al 18%"}, {"frequency_cm-1": 111, "symmetry": "A1", "kinetic_energy_and_motion": "La 48%, Cu 36%, Al 16%"}, {"frequency_cm-1": 188, "symmetry": "E", "kinetic_energy_and_motion": "Al 76%, La 23%"}, {"frequency_cm-1": 253, "symmetry": "B1", "kinetic_energy_and_motion": "Al 100%"}, {"frequency_cm-1": 253, "symmetry": "A1", "kinetic_energy_and_motion": "Al 59%, Cu 39%"}, {"frequency_cm-1": 274, "symmetry": "E", "kinetic_energy_and_motion": "Al 82%, Cu 18%"}, {"frequency_cm-1": 298, "symmetry": "E", "kinetic_energy_and_motion": "Al 95%"}, {"frequency_cm-1": 328, "symmetry": "A1", "kinetic_energy_and_motion": "Al 96%"}], "optical_modes_by_where_symmetry_allows_them": {"Raman": "B1", "Raman and infrared": "3A1 + 4E"}}, "ground_state": {"method": "r²SCAN", "program": "dft", "energy_above_hull_meV_per_atom": 0, "magnetic_order": "none"}, "notes_on_the_results": {"notes": ["In r²SCAN the crystal has no gap, so any laser would be in resonance.", "A separate calculation of its harmonic spectrum, by frozen waves, found no imaginary mode at its own wavevectors."]}, "run_times": {"this_property": ["r²SCAN DFPT Γ-point phonons with their ground state (5 atoms, 864 k-points): 2.5 min on 16 vCPUs (AMD EPYC)."]}}